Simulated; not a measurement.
{"property": "migration barrier, by several methods", "host": "Si3N4", "host_structure": "β-phase", "defect": "interstitial Br", "charge": 1, "unpaired_electrons": 0, "definition": "The highest point of the lowest path that was found on which the guest can travel without end in at least one direction, counted from the defect's lowest form (a form is a relaxed local minimum), at a fixed charge and spin. As for diffusion in equilibrium, the path needn't pass through that form, though a guest that starts there has to get out of it first. The guest may take a host atom's site while that atom stays beside it (within 3.3 Å for the lowest form, unless the path has a lower one, and about 4.3 Å on the way, or 0.3 Å more in the larger cell). It leaves out the energy to form the defect, and any trapping at others. That path is r²SCAN's, for travel along [0 0 1]. A rough first look in r²SCAN tried the charges +1 and −1. This one was taken as the lowest of those over part of the gap. It needn't be the stable one at a given Fermi level.", "in_every_method": "The structures are r²SCAN's, in fixed supercells on the host's r²SCAN lattice, and the other methods' values are at those. A method shares the doubts of those that it builds on. There is no zero-point, thermal or spin–orbit term, and the two functionals have no added dispersion term. The values are for supercells with no spin polarisation, and a state with opposite moments on two parts of the defect can be lower. A charged cell has a uniform background, and no correction, which would nearly cancel in a barrier.", "check_against_measurements": "Only the two functionals were set against measurements of anything like this defect. The search can miss a lower form or path, which no later method would mend, and a measured barrier can include trapping or be along a harder direction.", "methods": [{"method": "r²SCAN", "program": "dft", "how": "Plane-wave PAW DFT, on the host's r²SCAN lattice, with the supercell fixed and all atoms free. Forms were relaxed from many starts and joined by climbing-image elastic bands, in r²SCAN at 420 eV, in 126 sites with one mean-value k-point. The search then went on from its low forms and hops in 280 sites with the Γ point. In all it took 94 relaxations and 65 bands in r²SCAN. r²SCAN's barrier is from single points on the deciding structures, at 520 eV with one mean-value k-point. Those runs were made earlier, and aren't among the times below.", "known_error": "It missed 10 loosely measured barriers of interstitials, most in nitrides, by 0.43 eV on average (at worst 1.15 too low).", "barrier_eV": 0.29}, {"method": "HSE06", "program": "dft", "how": "r²SCAN's value, plus the change from r²SCAN to HSE06 in self-consistent single points, in 126 sites at 520 eV with one mean-value k-point.", "known_error": "With its own structures it did about as well as r²SCAN on those.", "barrier_eV": 0.4}, {"method": "RPA+ on r²SCAN's orbitals", "program": "dft", "how": "r²SCAN's value, plus the change from r²SCAN to exact exchange with random-phase correlation and a local short-range correction, evaluated once on r²SCAN's orbitals. That is for the whole cell of 126 sites at 500 eV, without the cores' correlation, at the one k-point (½, ½, 0).", "known_error": "It wasn't checked on this sort of defect, and was no nearer than r²SCAN to other guests' measured barriers. Another k-point moved its change by up to 0.24 eV in a test with a small gap, and by 0.03 or less in four others.", "barrier_eV": 0.3, "each_run_with_its_scf": ["23.5 minutes on 32 vCPUs, with 24 GiB", "24.2 minutes on 32 vCPUs, with 24 GiB"]}, {"method": "RPA+ on HSE06's orbitals", "program": "dft", "how": "HSE06's value, plus the change from HSE06 to exact exchange with random-phase correlation and a local short-range correction, evaluated once on HSE06's orbitals. That is for the whole cell of 126 sites at 500 eV, without the cores' correlation, at the one k-point (½, ½, 0).", "known_error": "It wasn't checked on this sort of defect, and was no nearer than r²SCAN to other guests' measured barriers. Other k-points moved its change by up to 0.05 eV in five hops in Si and Ge.", "barrier_eV": 0.31, "each_run_with_its_scf": ["29.9 minutes on 32 vCPUs, with 32 GiB", "27.8 minutes on 32 vCPUs, with 32 GiB"]}, {"method": "CCSD(T) embedded in RPA+", "program": "dft", "how": "The value in RPA+ on HSE06's orbitals, plus the change when coupled cluster with singles, doubles and perturbative triples replaces it for 54 electrons on and around 1 Br, 6 N and 2 Si, in the same cell and at the same k-point. It keeps about 8 to 11 virtual natural orbitals for each occupied one, with an MP2 correction for more. The rest of the crystal stays in RPA+.", "known_error": "It wasn't checked on this sort of defect, and was no nearer than r²SCAN to other guests' measured barriers. A larger region or more virtual orbitals moved it by up to 0.03 eV in five simple closed-shell hops.", "barrier_eV": 0.37, "each_run_with_its_scf_and_rpa": ["77.7 minutes on 32 vCPUs, with 39 GiB", "72.5 minutes on 32 vCPUs, with 39 GiB"]}], "warnings_in_those_runs": {"correlation_precision": "With these settings, the correlated method runs partly below double precision."}, "structures": {"about": "r²SCAN's places in the smaller cell, in Å, of the atoms near the change, at the minimum and then at the saddle, where like atoms are paired by nearness. The saddle needn't lie beside the minimum, so the arrows needn't show a single hop, and an atom's periodic image may be nearer to the guest than the place that is shown. A star marks CCSD(T)'s region.", "unit_cell_ang": [[7.605, 0.0, 0.0], [-3.803, 6.587, 0.0], [0.0, 0.0, 2.906]], "supercell_ang": [[0.0, 0.0, 8.717], [0.0, 13.173, 0.0], [-11.408, -6.587, 0.0]], "atoms": ["Br* 0.00 0.00 0.00 → -0.29 0.03 0.72", "N* 1.96 -0.15 0.00 → 1.92 -0.15 0.08", "N* -2.67 0.23 1.43 → -2.50 0.21 1.37", "Si* 1.95 1.76 0.00 → 1.93 1.68 0.02", "N* -1.72 -2.07 0.00 → -1.74 -2.15 -0.03", "N* -1.38 2.31 0.00 → -1.40 2.40 -0.03", "N* 0.78 -2.26 1.46 → 0.83 -2.33 1.47", "Si* -0.07 -2.72 0.00 → -0.08 -2.74 0.01", "N* 1.12 2.14 1.46 → 1.16 2.21 1.47", "N 0.78 -2.26 -1.47 → 0.70 -2.16 -1.43", "N 1.12 2.14 -1.47 → 1.07 2.04 -1.43", "Si -2.76 1.22 0.00 → -2.72 1.25 -0.08", "Si 2.14 -1.19 1.52 → 2.15 -1.18 1.53", "Si -2.52 -1.52 1.45 → -2.51 -1.61 1.42", "Si -0.52 2.77 1.46 → -0.50 2.80 1.43", "Si 2.14 -1.19 -1.53 → 2.08 -1.14 -1.45", "N -2.67 0.23 -1.44 → -2.66 0.22 -1.47", "Si -0.52 2.77 -1.46 → -0.52 2.77 -1.47", "N -1.30 2.20 2.90 → -1.28 2.23 2.88", "N 2.06 -0.16 2.89 → 2.08 -0.16 2.92", "N -1.65 -1.94 2.89 → -1.65 -1.97 2.88", "Si -2.52 -1.52 -1.45 → -2.51 -1.53 -1.47"]}, "run_times": ["r²SCAN single point, in the DFT code, 2 runs (127 atoms): 9 to 10 s each on 16 vCPUs (AMD EPYC).", "HSE06 single point, in the DFT code, 2 runs (127 atoms): 53 s each on 16 vCPUs (AMD EPYC).", "RPA+ single point on r²SCAN's orbitals, in the DFT code, 2 runs (127 atoms): 1,413 to 1,455 s each on 32 vCPUs (AMD EPYC).", "RPA+ single point on HSE06's orbitals, in the DFT code, 2 runs (127 atoms): 1,669 to 1,797 s each on 32 vCPUs (AMD EPYC).", "CCSD(T) within RPA+ single point on HSE06's orbitals, in the DFT code, 2 runs (127 atoms): 4,352 to 4,663 s each on 32 vCPUs (AMD EPYC)."]}